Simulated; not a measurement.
{"formula": "La4PdGa", "space_group": "C2/c", "property": "optical response and colour of a metal", "method": {"name": "r²SCAN", "program": "dft", "known_error": "In our tests on 21 metals, its reflectance near 633 nm missed the measured one by 4 percentage points in the median, but by 19 to 28 in copper, TiN and AuAl₂, and in an earlier test by 38 in VN."}, "notes": ["The spectrum is that of independent particles, without local fields or spin–orbit coupling. The free electrons' damping isn't calculated, but taken as 0.1 eV. The transitions between bands are smeared by 0.1 eV, and their lifetimes, which would smooth peaks and dips, are left out.", "A reflectance is a flat surface's at normal incidence, and the colour is that of its mirror reflection in daylight. They and ε are means over polarisations. The film is free-standing and has that mean ε, and the sunlight is AM1.5G. The sphere is far smaller than the wavelength, and a value for a range is a mean over photon energy.", "r²SCAN misplaces the f levels of La, so the transitions from or to them are unreliable.", "The lowest plasmon is taken as the first energy at which ε₁ rises through zero with an ε₂ under 2, or under 5 if that zero is sharp. The strongest peak of energy loss can lie far higher. Over 8 eV ε₁ often grazes zero, so the plasmon can be many eV wide, and another zero could have counted. Its energy hasn't been tested against measurement."], "structure": {"cell": {"a": 8.928, "b": 14.421, "c": 6.107, "beta": 116.69}, "sites": [["La", "8f", 0.1204, 0.1956, 0.0791], ["La", "8f", 0.2066, 0.4271, 0.3303], ["Pd", "4e", 0, 0.9979, 0.25], ["Ga", "4e", 0, 0.6184, 0.25]], "relaxed_in": "r²SCAN", "starting_structure": "a calculated one from the Alexandria database"}, "values": {"unscreened_plasma_energy_of_free_electrons_eV": 2.26, "least_unscreened_plasma_energy_over_polarisations_eV": 2.13, "polarisation_of_plasmon_and_onset": "in the direction in which the crystal conducts best", "lowest_plasmon_eV": 10.78, "interband_onset_eV": null, "reflectance_percent": {"450 nm": 59, "550 nm": 65, "633 nm": 64, "650 nm": 64}, "permittivity_at_633_nm": {"ε1": -8.8, "ε2": 23}, "interband_ε2": {"0.5 eV": 89, "0.75 eV": 65, "1 eV": 49, "1.25 eV": 38, "1.5 eV": 32, "2 eV": 22, "3 eV": 9.0, "5 eV": 6.1}, "plasmonic_quality_−ε1/ε2_at_633_nm": 0.38, "colour_CIELAB": {"L*": 84, "a*": -2, "b*": 5, "C*": 5}, "sunlight_absorbed_by_an_opaque_piece_percent": 35, "daylight_through_a_10_nm_film_percent": 22, "width_of_hyperbolic_range_eV": 0.0, "absorption_of_a_small_sphere_in_water_um2_per_um3": {"400 to 700 nm": 19, "700 to 1350 nm": 4.1}, "mean_interband_ε2_from_800_to_2500_nm": 52}, "ground_state": {"method": "r²SCAN", "program": "dft", "energy_above_hull_meV_per_atom": 58, "magnetic_order": "none"}, "notes_on_the_results": {"notes": ["The free electrons' plasma energy is 2.26 eV (2.4 at 12° from c, 2.2 along b and 2.1 at 38° from a). The plasmon is given for light polarised in the direction in which the crystal conducts best. With the transitions between bands, the lowest plasmon lies at 10.78 eV, where that polarisation's ε₁ rises through zero and ε₂, with the free electrons' part, is 0.78.", "For light polarised in the direction in which the crystal conducts best, the ε₂ of the transitions between bands is already over 1 at 0.3 eV, the lowest energy that is looked at, so no onset is given. A clear window, in which it stays under 1 just above the plasmon, is looked for only where the plasmon lies under 5 eV.", "The absorption of a small sphere of it in water has no strong, clear peak between 0.5 and 5 eV, but rises to 87 μm² per μm³ by 5 eV. The sphere's plasmon needs ε₁ near −3.5 and a small ε₂.", "From 0.3 eV, the lowest energy that is looked at, to 1.11 eV, ε₁ is negative for one polarisation and positive for another. But to count as hyperbolic it has to be larger in size than ε₂ in both, and no such range is 0.05 eV wide. Within that stretch it comes nearest at 0.68 eV, where ε is −18 + 77i along b and 15 + 62i nearly perpendicular to the bc plane."]}, "run_times": {"this_property": ["r²SCAN single point with independent-particle optics (12 atoms, 175 k-points, 277 bands, k·p interpolation between the k-points): 2.0 min on 16 vCPUs (Intel Xeon)."]}}